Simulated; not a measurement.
{"formula": "PtInSb", "space_group": "F-43m", "property": "relaxed structure and formation energy", "method": {"name": "r²SCAN", "program": "our DFT code", "known_error": "On compounds other than oxides and halides in our tests, it missed measured formation enthalpies by 0.06 eV per atom and volumes by 1.6% on average. Its competing phases and elements may have used any of our builds. Put on one zero, their energies agreed within 0.13 meV per atom in nine of ten, but about one magnetic run in fifty ended in another state."}, "notes": ["A learned potential took the relaxation's first steps, and DFT finished it. No distortion of lower symmetry was looked for, except any that an order of spins or orbitals brings, so the crystal may be unstable against one.", "The values with spin–orbit coupling rest on a further run, with no atom moved. All the others leave it out. In our tests on six compounds, our DFT code and VASP differed by 0.01 eV per atom on average in the coupling's effect on the formation energy.", "The hull is built from a list of measured and predicted phases of these elements, in the same method. Most of those were relaxed by a learned potential and then loosely by DFT, which in a few left the potential's cell as it was.", "In our tests the cohesive energies of 22 transition metals missed by 0.4 eV per atom on average, and a compound carries its elements' errors in proportion.", "The states at the Fermi level are averaged over about 0.1 eV.", "The formation energy is relative to fcc Pt, tetragonal In and rhombohedral Sb.", "Our list of phases has no other structure of this formula, so none was compared."], "values": {"formation_energy_eV_per_atom": -0.459, "energy_above_hull_meV_per_atom": 110, "cohesive_energy_eV_per_atom": 4.0, "band_gap_eV": 0.0, "states_at_fermi_level_per_eV_per_atom": 0.3, "unenhanced_sommerfeld_coefficient_mJ_per_K2_per_mol_of_atoms": 0.7, "density_g_per_cm3": 10.55, "volume_Å3_per_atom": 22.64, "magnetic_order": "none", "formation_energy_with_spin_orbit_eV_per_atom": -0.441, "band_gap_with_spin_orbit_eV": 0.0, "states_at_fermi_level_with_spin_orbit_per_eV_per_atom": 0.29, "dimensions_of_bonding": 3, "is_polar": false, "nearest_neighbours_Å": {"Pt–In": 2.8, "Pt–Sb": 2.8}, "neighbours": {"Pt": "4 In at 2.80 Å and 4 Sb at 2.80 Å", "In": "4 Pt at 2.80 Å and 6 Sb at 3.24 Å", "Sb": "4 Pt at 2.80 Å and 6 In at 3.24 Å"}, "lowest_mixture_of_other_formulas": [{"formula": "PtIn2", "space_group": "Fm-3m", "share_of_atoms": 0.5, "formation_energy_eV_per_atom": -0.608, "structure_is_from": "the Materials Project"}, {"formula": "PtSb2", "space_group": "Pa-3", "share_of_atoms": 0.5, "formation_energy_eV_per_atom": -0.53, "structure_is_from": "the Materials Project"}], "energy_above_that_mixture_meV_per_atom": 110}, "structure": {"cell": {"a": 6.477}, "sites": [["Pt", "4a", 0, 0, 0], ["In", "4c", 0.25, 0.25, 0.25], ["Sb", "4d", 0.75, 0.75, 0.75]], "relaxed_in": "r²SCAN", "before_relaxation": {"source": "a calculated one from the Open Quantum Materials Database", "space_group": "F-43m", "cell": {"a": 6.532}, "sites": [["Pt", "4a", 0, 0, 0], ["In", "4c", 0.25, 0.25, 0.25], ["Sb", "4d", 0.75, 0.75, 0.75]]}}, "notes_on_the_results": {"notes": ["No lower state came from starting with parallel spins."]}, "run_times": {"relaxation_and_ground_state": ["The learned potential PET-MAD, first guess at the structure, which DFT may not use (3 atoms): 12 s on 4 vCPUs (AMD EPYC).", "Our DFT code, r²SCAN single point, 4 runs (3 atoms): from 4 s (8×8×8 k-mesh, light settings) to 7 s (8×8×8 k-mesh, spin-polarised, light settings) on 4 vCPUs (AMD EPYC), summing to 23 s.", "Our DFT code, r²SCAN relaxation, 2 runs (3 atoms, 4 steps): 8 s (8×8×8 k-mesh) and 13 s (15×15×15 k-mesh) on 4 vCPUs (AMD EPYC).", "Our DFT code, r²SCAN single point with band energies (3 atoms, 9×9×9 k-mesh, bands at 108 k-points): 9 s on 4 vCPUs (AMD EPYC).", "Our DFT code, r²SCAN single point with density of states (3 atoms, 2,000 k-points): 9 s on 4 vCPUs (AMD EPYC).", "Our DFT code, r²SCAN+SOC single point with density of states (3 atoms, 2,000 k-points): 9 s on 16 vCPUs (AMD EPYC).", "Together these used 7.3 vCPU-minutes."]}}